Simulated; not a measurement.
{"formula": "Mg5Sb3", "space_group": "Cm", "property": "Bader charges", "method": {"name": "r²SCAN+rVV10, with Bader's analysis of the density", "program": "our DFT code", "known_error": "In our tests on over 100 crystals, our DFT code's and VASP's mean charges of an element differed by 0.01 e in the median, and by about 0.3 e at most, in perchlorates, where our DFT code's match a calculation with all the electrons."}, "notes": ["Sites are numbered by element in the order of the structure's list, and are given only where an element's atoms differ by 0.05 e or more.", "A Bader charge is not an oxidation state: in a salt it's usually smaller, and in an alloy it also counts how the atoms share the space.", "Our own script averages the atoms' charges, and gives any maximum of the density on a bond between two like atoms of a non-metal or metalloid to those atoms.", "The values leave out spin–orbit coupling.", "The remaining notes are on the crystal's structure and ground state.", "Without spin–orbit coupling, a narrow gap in r²SCAN+rVV10 of a compound of Sb, Te, Hg or Tl can be too wide as well as too narrow."], "caution": "The crystal's structure or ground state is in some doubt; see the notes after the results.", "structure": {"cell": {"a": 8.202, "b": 13.638, "c": 8.81, "beta": 116.77}, "sites": [["Mg", "2a", 0.0401, 0, -0.1227], ["Mg", "2a", 0.5, 0, 1], ["Mg", "4b", 0.0097, 0.104, 0.5534], ["Mg", "4b", -0.0011, 0.3764, 0.4343], ["Mg", "4b", 0.1584, 0.2948, 0.811], ["Mg", "4b", 0.5526, 0.3238, 0.2119], ["Sb", "2a", 0.6414, 0, 0.7458], ["Sb", "2a", 0.8776, 0, 0.2324], ["Sb", "4b", 0.3076, 0.1561, 0.0734], ["Sb", "4b", 0.286, 0.2373, 0.564]], "relaxed_in": "r²SCAN+rVV10", "starting_structure": "a calculated one from the Alexandria database"}, "values": {"mean_charges_e": {"Mg": 1.49, "Sb": -2.34}, "charges_of_unlike_sites_e": {"Mg1": 1.4, "Mg2": 1.54, "Mg3": 1.41, "Mg4": 1.51, "Mg5": 1.54, "Mg6": 1.54, "Sb1": -2.28, "Sb2": -2.21, "Sb3": -2.35, "Sb4": -2.41}, "mean_basin_volumes_Å3": {"Mg": 8.9, "Sb": 56.6}, "electrons_outside_the_atoms_per_formula_unit": 0.46}, "ground_state": {"method": "r²SCAN+rVV10", "program": "our DFT code", "energy_above_hull_meV_per_atom": 113, "magnetic_order": "none"}, "notes_on_the_results": {"notes": ["The density has maxima away from the nuclei, whose 0.46 electrons per formula unit belong to no atom.", "The basins leave out 3% of the cell, where the density is under 0.001 electrons per bohr³ or belongs to no atom.", "The remaining notes are on the crystal's structure and ground state.", "The crystal's relaxation moved far from the starting structure.", "Another structure of this formula, one built by analogy with a form of Ca₅Sb₃, in space group Pnma, lies 52 meV per atom below the crystal."]}, "run_times": {"this_property": ["Our DFT code, r²SCAN+rVV10 single point with Bader charges (16 atoms, 96 k-points): 38 s on 16 vCPUs (Intel Xeon)."]}}